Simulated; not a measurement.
{"formula": "Yb4O4Se3", "space_group": "C2/m", "property": "relaxed structure and formation energy", "method": {"name": "r²SCAN", "program": "our DFT code", "known_error": "On oxides and halides in our tests, it missed measured formation enthalpies by 0.07 eV per atom and volumes by 1% on average. Its competing phases and elements may have used any of our builds. Put on one zero, their energies agreed within 0.13 meV per atom in nine of ten, but about one magnetic run in fifty ended in another state."}, "notes": ["A learned potential took the relaxation's first steps, and DFT finished it. No distortion of lower symmetry was looked for, except any that an order of spins or orbitals brings, so the crystal may be unstable against one.", "The values with spin–orbit coupling rest on a further run, with no atom moved and the spins started along c. All the others leave it out. In our tests on six compounds, our DFT code and VASP differed by 0.01 eV per atom on average in the coupling's effect on the formation energy.", "The hull is built from a list of measured and predicted phases of these elements, in the same method. Most of those were relaxed by a learned potential and then loosely by DFT, which in a few left the potential's cell as it was.", "The states at the Fermi level are averaged over about 0.1 eV.", "A label such as Yb1 counts that element's sites, in the structure's order.", "The formation energy is relative to fcc Yb, O₂ molecules and trigonal Se.", "r²SCAN binds trivalent Yb too weakly, by about 0.6 eV for each Yb atom beyond its usual error, and divalent YbCl₂ by 0.4, in our tests against measurement. It also puts Yb's filled 4f levels too high, which narrows the gap of a compound of divalent Yb or closes it.", "r²SCAN can give a metal moments that are too large, or that the real one lacks, and can choose the wrong order."], "caution": "Some of these results are doubtful; see the notes after them.", "structure": {"cell": {"a": 12.769, "b": 3.795, "c": 8.087, "beta": 96.47}, "sites": [["Yb", "4i", 0.326, 0, 0.883], ["Yb", "4i", 0.3354, 0, 0.3965], ["O", "4i", 0.2526, 0, 0.6232], ["O", "4i", 0.265, 0, 0.1302], ["Se", "2a", 0, 0, 0], ["Se", "4i", 0.0104, 0, 0.3338]], "relaxed_in": "r²SCAN", "before_relaxation": {"source": "a guess, made by putting other elements into another crystal's structure, and relaxing or resizing it with learned potentials", "space_group": "Amm2", "cell": {"a": 8.065, "b": 3.81, "c": 12.597}, "sites": [["Yb", "2a", 0, 0, 0], ["Yb", "2b", 0.5, 0, 0.0031], ["Yb", "4c", 0.2463, 0, 0.6639], ["O", "2a", 0, 0, 0.5868], ["O", "2b", 0.5, 0, 0.5967], ["O", "4c", 0.2479, 0, 0.0732], ["Se", "2a", 0, 0, 0.319], ["Se", "4c", 0.3382, 0, 0.3383]]}}, "values": {"formation_energy_eV_per_atom": -2.726, "energy_above_hull_meV_per_atom": 0, "cohesive_energy_eV_per_atom": 5.18, "band_gap_eV": 0.0, "states_at_fermi_level_per_eV_per_atom": 1.16, "unenhanced_sommerfeld_coefficient_mJ_per_K2_per_mol_of_atoms": 2.73, "density_g_per_cm3": 8.47, "volume_Å3_per_atom": 17.7, "magnetic_order": "ferromagnetic", "kind_of_order_is_decided_in_this_method": false, "net_moment_μB_per_formula_unit": 3.43, "formation_energy_with_spin_orbit_eV_per_atom": -2.764, "band_gap_with_spin_orbit_eV": 0.0, "states_at_fermi_level_with_spin_orbit_per_eV_per_atom": 1.08, "dimensions_of_bonding": 3, "is_polar": false, "nearest_neighbours_Å": {"Yb–O": 2.2, "Se–Se": 2.69}, "neighbours": {"Yb1": "4 O (1 at 2.20, 2 at 2.22 and 1 at 2.23 Å), 4 Se (2 at 2.99 and 2 at 3.44 Å) and 4 Yb (2 at 3.43 and 2 at 3.45 Å)", "Yb2": "4 O (2 at 2.20, 1 at 2.22 and 1 at 2.24 Å) and 4 Se (2 at 3.02 and 2 at 3.36 Å)", "O1": "4 Yb (3 at 2.20 and 1 at 2.22 Å)", "O2": "4 Yb (2 at 2.22, 1 at 2.23 and 1 at 2.24 Å)", "Se1": "2 Se at 2.69 Å (180° apart) and 4 Yb at 2.99 Å", "Se2": "2 Se at 2.69 and 2.73 Å (172° apart) and 6 Yb (2 at 3.02, 2 at 3.36 and 2 at 3.44 Å)"}, "lowest_mixture_of_other_formulas": [{"formula": "Yb2O2Se", "space_group": "P6_3/mmc", "share_of_atoms": 0.909, "formation_energy_eV_per_atom": -2.994, "structure_is_by_analogy": true}, {"formula": "Se", "share_of_atoms": 0.091}], "energy_above_that_mixture_meV_per_atom": -4}, "measured": ["Measured on Yb4O4Se3 (phase not stated): density 8.78 g/cm³ (X-ray density)."], "notes_on_the_results": {"notes": ["The crystal's relaxation began in space group Amm2 with 11 atoms in the primitive cell, and didn't keep that symmetry.", "Through its 4 O and 4 Se, Yb1 shares faces with 3 Yb, edges with 6 Yb, and corners with 7 Yb. Through its 4 O and 4 Se, Yb2 shares faces with 4 Yb, edges with 7 Yb, and corners with 5 Yb.", "The Yb₂O₂Se in the mixture lies 3 meV per atom below a measured form, which is in space group P-3m1 (COD 2310838).", "Another structure of this formula, one built by analogy with a form of Sm₄O₄Se₃, in space group Amm2, lies 3 meV per atom above the crystal, which counts as a tie, and has nearly the same volume.", "The magnetic order is undecided, since the lowest states are too close to rank with confidence.", "With an open 4f shell on Yb, the crystal may really have a gap: in our tests r²SCAN left none in NaYbS₂, to which HSE06 gave 2.2 eV."]}, "run_times": {"relaxation_and_ground_state": ["The learned potential PET-MAD, first guess at the structure, which DFT may not use (11 atoms): 10 s on 4 vCPUs (Intel Xeon).", "Our DFT code, r²SCAN single point (11 atoms, 48 k-points, spin-polarised): 6.2 min on 4 vCPUs (Intel Xeon).", "Our DFT code, r²SCAN relaxation, 13 runs (spin-polarised): from 50 s (11 atoms, 216 k-points, 6 steps) to 12 min (22 atoms, 240 k-points, 8 steps) on 16 vCPUs (Intel Xeon), summing to 73 min.", "Our DFT code, r²SCAN single point, 6 runs (11 atoms, light settings): from 24 s (162 k-points) to 53 s (162 k-points, spin-polarised) on 4 vCPUs (Intel Xeon), summing to 4.5 min.", "Our DFT code, r²SCAN single point, 23 runs (spin-polarised): from 20 s (11 atoms, 162 k-points, light settings) to 3.7 min (22 atoms, 240 k-points) on 16 vCPUs, summing to 29 min.", "Our DFT code, r²SCAN single point with band energies, 2 runs (11 atoms, 462 k-points, bands at 322 k-points, spin-polarised): 2.8 to 4.4 min each on 16 vCPUs (Intel Xeon).", "Our DFT code, r²SCAN single point with density of states (11 atoms, 120 k-points, 960-point k-mesh for the density of states, spin-polarised): 93 s on 16 vCPUs (Intel Xeon).", "Our DFT code, r²SCAN+SOC single point with density of states (11 atoms, 120 k-points, 960-point k-mesh for the density of states): 5.0 min on 16 vCPUs (Intel Xeon).", "Together these used 31 vCPU-hours."]}}